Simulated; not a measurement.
{"formula": "BaMg9Ag3", "space_group": "C2/m", "property": "orbital make-up of the electronic states", "method": {"name": "r²SCAN, with Löwdin's projections of the states", "program": "our DFT code", "known_error": "In our tests on 61 crystals, our DFT code and VASP agreed within 0.05 eV on a centre and 1 point on a share nine times in ten, but another choice of orbitals often changes a share by 10 to 60% of itself, and typically moves a centre by 0.1 eV, or by 0.3 for an early metal's d and 0.7 for a metal's p."}, "notes": ["Our DFT code projects the states on free atoms' orbitals, made orthogonal by Löwdin's method, and our own script averages over energy, so counts and shares are approximate.", "A shell's centre is the mean energy of the middle 80% of its filled states, over all its element's atoms, and its marks are the means around their 10% and 90% points. Its count includes its share of the bonds, so a formally empty shell has one too.", "Energies are from the Fermi level, and states are counted down to −12 eV, or −17 for Ba 5p. A shell may have gaps between its marks, so its centre is a mean and needn't be a level. Weight in a distant band can pull a mark far out, and the centre too.", "Densities of states are of both spins, and are converged to about 5%, except beside narrow peaks and in dips. Those at the Fermi level are averaged over about 0.1 eV, so beside a steep edge they take in its tail.", "The empty d shell of Ba is projected on for the shares, and not for the counts.", "The d shell of Ba is wide enough to take in part of the neighbours' states, so its weight at the Fermi level can be too high.", "These states are calculated without spin–orbit coupling, which would split Ba 5p."], "caution": "Some of these results are doubtful; see the notes after them.", "values": {"filled_shells": {"Ba 5p": {"electrons_per_atom": 6.0, "centre_eV": -13.61, "lower_mark_eV": -13.7, "upper_mark_eV": -13.6}, "Ag 4d": {"electrons_per_atom": 9.9, "centre_eV": -5.12, "lower_mark_eV": -5.7, "upper_mark_eV": -4.4}}, "states_at_the_fermi_level_per_eV_per_atom": 0.47, "mean_states_per_eV_per_atom_in_ranges_from_the_fermi_level": {"−1.5 to 0 eV": 0.43, "−0.3 to 0 eV": 0.52, "0 to 0.3 eV": 0.44, "0 to 1.5 eV": 0.35}, "shares_at_the_fermi_level_percent": {"Ba 5d": 27, "Ag 4d": 2, "the rest": 72}, "states_at_the_fermi_level_per_eV_per_atom_of_its_element": {"Ba 5d": 1.65, "Ag 4d": 0.035}}, "structure": {"cell": {"a": 5.665, "b": 14.736, "c": 7.511, "beta": 108.43}, "sites": [["Ba", "2a", 0, 0, 0], ["Mg", "2c", 0, 0, 0.5], ["Mg", "8j", 0.0935, 0.3861, 0.2217], ["Mg", "8j", 0.1527, 0.181, 0.3433], ["Ag", "2d", 0, 0.5, 0.5], ["Ag", "4e", 0.25, 0.25, 0]], "relaxed_in": "r²SCAN", "starting_structure": "a calculated one from the Alexandria database"}, "ground_state": {"method": "r²SCAN", "program": "our DFT code", "energy_above_hull_meV_per_atom": 31, "magnetic_order": "none"}, "notes_on_the_results": {"notes": ["Within 1.5 eV of the Fermi level the density of states, per eV and atom and averaged over about 0.1 eV, is highest (0.53) at −0.20 eV. It stays above half of that from −2.78 to +1.18 eV, which reaches beyond those 1.5 eV. Within 1.5 eV of the Fermi level it is lowest (0.25) at +1.25 eV.", "The rest of the states lies in shells that aren't named, such as most elements' outer s, or in no orbital, as between the atoms. At the Fermi level it is so large that the named shells are a poor description. Most metals' empty p shells aren't projected on, so their neighbours' counts and shares take in part of that weight."]}, "run_times": {"this_property": ["Our DFT code, r²SCAN single point with density of states, 2 runs (13 atoms, 245 k-points, 1,521-point k-mesh for the density of states): 60 to 80 s each on 16 vCPUs (AMD EPYC).", "Of these, the runs added for the analysis of the shells (methods run: r²SCAN) used 16 vCPU-minutes.", "Of these, the runs added for the analysis of the Fermi level (methods run: r²SCAN) used 21 vCPU-minutes.", "A calculation may also rest on runs that weren't added for it."]}}